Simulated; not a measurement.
{"formula": "Sr4Mn2O7", "space_group": "P2_1/c", "property": "magnetic ground state among collinear orders", "method": {"name": "r²SCAN+U (U = 1.7 eV on Mn)", "program": "dft", "known_error": "On oxides and halides with a U in our tests, it told rightly whether a magnet has a net moment or is an antiferromagnet in 158 of 184, missed measured ordered moments by 0.3 μB on average, and gave an order to 10 of 11 that really have none. Its competing phases and elements may have used one too. Put on one zero, their energies agreed within 0.13 meV per atom in nine of ten, but about one magnetic run in fifty ended in another state."}, "notes": ["The moments are spins alone, and a site's is that within a sphere whose radius is about 0.4 of its atom's shortest bond.", "A label such as O2 counts that element's sites, in the structure's order.", "In our tests on oxides, the gap in r²SCAN with a U missed measured ones by 0.5 eV on average, and was about as often too wide as too narrow."], "caution": "Some of these results are doubtful; see the notes after them.", "values": {"magnetic_order": "antiferromagnetic", "kind_of_order_is_decided_in_this_method": true, "net_moment_μB_per_formula_unit": 0.0, "site_moments_μB": {"Mn": [3.16, -3.16], "O2": [0.07, -0.07]}, "list_of_orders": [{"order": "the ground state's order (spins opposed in all of the Mn–Mn pairs at 3.80 Å, 1/3 at 3.85 Å, all at 5.37 Å, 3/5 at 6.83 Å and 1/3 at 6.86 Å)", "energy_meV_per_magnetic_atom": -40}, {"order": "spins opposed in all of the Mn–Mn pairs at 3.80 Å, 1/3 at 3.85 Å, all at 5.37 Å, 2/5 at 6.83 Å and 2/3 at 6.86 Å", "energy_meV_per_magnetic_atom": -40}, {"order": "parallel spins", "energy_meV_per_magnetic_atom": 0}, {"order": "spins opposed in none of the Mn–Mn pairs at 3.80 Å, none at 3.85 Å, none at 5.37 Å, all at 6.83 Å and all at 6.86 Å", "energy_meV_per_magnetic_atom": 0.1}, {"order": "spins opposed in all of the Mn–Mn pairs at 3.80 Å, all at 3.85 Å, none at 5.37 Å, 4/5 at 6.83 Å and none at 6.86 Å", "energy_meV_per_magnetic_atom": 6.8}]}, "structure": {"cell": {"a": 6.836, "b": 5.463, "c": 10.727, "beta": 113.2}, "sites": [["Sr", "4e", 0.2937, 0.2263, 0.205], ["Sr", "4e", 0.2945, 0.7357, 0.4433], ["Mn", "4e", 0.0008, 0.2538, 0.8775], ["O", "2a", 0, 0, 0], ["O", "4e", 0.0025, 0.5247, 0.7734], ["O", "4e", 0.3105, 0.7243, 0.1899], ["O", "4e", 0.3118, 0.2354, 0.465]], "relaxed_in": "r²SCAN+U (U = 1.7 eV on Mn)", "starting_structure": "a guess, made by putting other elements into another crystal's structure, and relaxing or resizing it with learned potentials"}, "ground_state": {"method": "r²SCAN+U", "program": "dft", "energy_above_hull_meV_per_atom": 0}, "notes_on_the_results": {"notes": ["By their coarse meshes of k-points, the list's energies can be several meV off.", "Spins are opposed in all of the Mn–Mn pairs at 3.76 Å and in all at 3.82 Å. The spins form (001) layers 2.5 Å apart, two up and two down. The pairs that O bridges at over 140° are Mn–O–Mn at 3.82 Å (180°), all opposed; and Mn–O–Mn at 3.86 Å (165°), all parallel.", "This is the lowest state found from 13 collinear starts. The list's distances and energies, per Mn, are from rougher runs with fewer k-points, on the structure relaxed from parallel spins. With the two compared states relaxed and with the full k-points, this state lies 43 meV per Mn below parallel spins. The list leaves out further states, from +5.3 up.", "The electrons with a U may settle in several states, and this is the lowest that a search found in this cell."]}}